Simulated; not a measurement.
{"formula": "HfGaGe", "space_group": "Cmcm", "property": "optical response and colour of a metal", "method": {"name": "r²SCAN", "program": "dft", "known_error": "In our tests on 21 metals, its reflectance near 633 nm missed the measured one by 4 percentage points in the median, but by 19 to 28 in copper, TiN and AuAl₂, and in an earlier test by 38 in VN."}, "notes": ["The spectrum is that of independent particles, without local fields or spin–orbit coupling. The free electrons' damping isn't calculated, but taken as 0.1 eV. The transitions between bands are smeared by 0.1 eV, and their lifetimes, which would smooth peaks and dips, are left out.", "A reflectance is a flat surface's at normal incidence, and the colour is that of its mirror reflection in daylight. They and ε are means over polarisations. The film is free-standing and has that mean ε, and the sunlight is AM1.5G. The sphere is far smaller than the wavelength, and a value for a range is a mean over photon energy. The dip is the lowest clear local minimum from 390 to 750 nm, and its place is only rough.", "The lowest plasmon is taken as the first energy at which ε₁ rises through zero with an ε₂ under 2, or under 5 if that zero is sharp. The strongest peak of energy loss can lie far higher. Over 8 eV ε₁ often grazes zero, so the plasmon can be many eV wide, and another zero could have counted. Its energy hasn't been tested against measurement."], "values": {"unscreened_plasma_energy_of_free_electrons_eV": 5.2, "least_unscreened_plasma_energy_over_polarisations_eV": 4.18, "polarisation_of_plasmon_and_onset": "along c", "lowest_plasmon_eV": 17.46, "interband_onset_eV": null, "reflectance_percent": {"450 nm": 56, "550 nm": 51, "633 nm": 49, "650 nm": 48}, "permittivity_at_633_nm": {"ε1": 9.4, "ε2": 20}, "dip_in_reflectance": {"wavelength_nm": 680, "reflectance_percent": 48}, "interband_ε2": {"0.5 eV": 39, "0.75 eV": 29, "1 eV": 23, "1.25 eV": 21, "1.5 eV": 19, "2 eV": 20, "3 eV": 21, "5 eV": 13}, "colour_CIELAB": {"L*": 77, "a*": -1, "b*": -4, "C*": 4}, "sunlight_absorbed_by_an_opaque_piece_percent": 43, "daylight_through_a_10_nm_film_percent": 19, "width_of_hyperbolic_range_eV": 0.0, "absorption_of_a_small_sphere_in_water_um2_per_um3": {"400 to 700 nm": 9.5, "700 to 1350 nm": 6.1}, "mean_interband_ε2_from_800_to_2500_nm": 25}, "structure": {"cell": {"a": 3.807, "b": 14.707, "c": 3.783}, "sites": [["Hf", "4c", 0, 0.0968, 0.25], ["Ga", "4c", 0, 0.7518, 0.25], ["Ge", "4c", 0, 0.4329, 0.25]], "relaxed_in": "r²SCAN", "starting_structure": "a calculated one from the Alexandria database"}, "ground_state": {"method": "r²SCAN", "program": "dft", "energy_above_hull_meV_per_atom": 19, "magnetic_order": "none"}, "notes_on_the_results": {"notes": ["The free electrons' plasma energy is 5.20 eV (5.6 along a, 4.2 along b and 5.7 along c). The plasmon is given for light polarised along c, where the crystal conducts best. That polarisation's ε₁ first rises through zero at 1.42 eV, but with an ε₂ of 19 that is too damped to count as a plasmon. The lowest zero that is sharp, or has little loss, is the plasmon at 17.46 eV.", "Up to 8 eV, the mean ε₂ of the transitions between bands has a local peak of 27 at 2.5 eV. For light polarised along c, the ε₂ of the transitions between bands is already over 1 at 0.3 eV, the lowest energy that is looked at, so no onset is given. A clear window, in which it stays under 1 just above the plasmon, is looked for only where the plasmon lies under 5 eV.", "At 633 nm, by axis, ε is 9.8 + 14i along a, 11 + 28i along b and 7.4 + 20i along c. Depending on the polarisation, it reflects 42% along a, 55% along b and 49% along c, a contrast of 12 points by the unrounded values.", "The absorption of a small sphere of it in water has no strong, clear peak between 0.5 and 5 eV, but rises to 43 μm² per μm³ by 5 eV. The sphere's plasmon needs ε₁ near −3.5 and a small ε₂.", "From 2.66 eV to 3.54 eV, ε₁ is negative for one polarisation and positive for another, and that is the widest of several such stretches. But to count as hyperbolic it has to be larger in size than ε₂ in both, and no such range is 0.05 eV wide. Within that stretch it comes nearest at 3.08 eV, where ε is 0.66 + 19i along a, −5.8 + 22i along b and 5.9 + 23i along c."]}, "run_times": {"this_property": ["r²SCAN single point with independent-particle optics (6 atoms, 512 k-points, 42 empty bands): 20 min on 4 vCPUs (AMD EPYC)."]}}